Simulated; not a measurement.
{"material": "AlAs₀.₆₂₅P₀.₁₈₇₅Sb₀.₁₈₇₅/Ge on Ge(110)", "family": "junctions between semiconductors of different families", "design": {"substrate": "Ge", "face": "110", "first": "AlAs0.625P0.1875Sb0.1875", "second": "Ge"}, "junction": "AlAs₀.₆₂₅P₀.₁₈₇₅Sb₀.₁₈₇₅/Ge on Ge(110)", "substrate": "Ge", "face": "110", "method": "VASP. Each layer is strained to the substrate's lattice and relaxed in r²SCAN+rVV10. Its band edges are HSE06's, plus the shift that spin–orbit coupling gives the valence edge in r²SCAN. A superlattice of the two, relaxed in r²SCAN, lines them up. An alloy's conduction edge is the centre of its lowest unfolded valley. Its valence edge comes from the centre of its cell's three top levels, split again by the standard three-band formula, with its parents' calculated splitting under this strain and the cell's own strength of spin–orbit coupling.", "check_against_measurements": {"summary": "Against 14 measured junctions between families, the barrier for holes missed by 0.38 eV on average and by up to 0.75. Ten have germanium or its tin alloy as one side, six of them from one laboratory, and all ten steps came out too large in size. Only two join a III–V to a II–VI, and both came out about 0.2 eV too small. The other two, with silicon and copper chloride, came out 0.6 eV too small, and silicon-rich layers were left out of these rules after that was seen. Ten were measured on (001), where the offset depends on the interface's make-up, and all were calculated on (110). Barriers for electrons missed by 0.34 on average, their changes were no better than predicting none, and the gaps weren't scored.", "properties": {"barrier for holes": {"bar": "missed, with values 0.38 eV off on average against a bar of 0.34, though its error in a change is 0.17 where predicting no change has 0.49", "least_change_taken_as_resolved": "0.65 eV"}}, "failed": {"barrier for electrons": "an error in a change of 0.34 eV, against a bar of 0.17 and 0.33 for predicting no change"}}, "limits": "The atoms are at rest and the interfaces abrupt. Each layer is taken as coherent and uniform, whether or not it could be grown so. This method's gaps are mostly too small, by up to about 0.3 eV in cubic III–V compounds, 0.5 in cubic II–VI ones and 0.9 in ZnO, so it can close a narrow gap that is really open. Real interfaces between families mix and dope each other, which is left out. Against the centre of the top levels in cells of 256 atoms, in r²SCAN without spin–orbit coupling, an alloy's valence edge was mostly within 0.04 eV, but up to 0.12 too low in alloys of very unlike anions, whose highest, partly localised level lay up to 0.18 above it. The small cell also mixes the valleys, so the conduction edge can lie 0.3 eV above the cell's lowest level, and is then uncertain by about 0.1.", "definition": "A barrier is the step in energy that a carrier meets in passing from the first layer into the second, as the mean of the superlattice's two interfaces. For electrons it is the second layer's conduction edge less the first's, and for holes the first layer's valence edge less the second's.", "barriers_eV": {"HSE06": {"electrons": 0.116, "holes": -0.958}, "HSE06 with spin–orbit coupling": {"electrons": 0.116, "holes": -0.953}}, "alignment_as_calculated": "of type II, with electrons in the first layer and holes in the second, whose edges lie 0.60 eV apart (within the method's error of touching), though its smaller barrier is near enough to zero for the method's error to change the type", "first_layer": {"material": "AlAs0.625P0.1875Sb0.1875", "cell": "one special quasirandom structure of 32 atoms", "unstrained_a_by_Vegards_law_A": 5.721, "mean_strain_in_plane_percent": -1.24, "strain_along_growth_axis_percent": 0.75, "mean_tensile_stress_in_plane_GPa": -2.0, "mean_bond_lengths_A": {"Al–As": 2.449, "Al–P": 2.392, "Al–Sb": 2.591}, "band_gap_eV": {"HSE06": 1.654, "HSE06 with spin–orbit coupling": 1.553}, "HSE06_valleys_above_conduction_edge_eV": {"X": [0.09, 0.04, 0.0], "Δ": [0.23, 0.2, 0.12], "L": [1.01, 1.0, 0.82, 0.81], "Γ": [1.03]}, "splitting_of_top_two_valence_bands_from_its_parents_under_this_strain_eV": 0.097, "small_cells_own_highest_level_above_the_valence_edge_eV": -0.013, "structure_before_relaxing": {"cell_A": [[7.99, 0.0, 0.0], [0.0, 11.3, 0.0], [0.0, 0.0, 8.152]], "symbols": ["Al", "As", "Al", "As", "Al", "Sb", "Al", "As", "Al", "As", "Al", "As", "Al", "Sb", "Al", "As", "Al", "As", "Al", "Sb", "Al", "P", "Al", "As", "Al", "As", "Al", "P", "Al", "P", "Al", "As"], "positions_A": [[0.0, 0.0, 1.019], [0.0, 1.412, 3.057], [1.998, 2.825, 3.057], [1.998, 4.238, 1.019], [0.0, 0.0, 5.095], [0.0, 1.412, 7.133], [1.998, 2.825, 7.133], [1.998, 4.238, 5.095], [0.0, 5.65, 1.019], [0.0, 7.062, 3.057], [1.998, 8.475, 3.057], [1.998, 9.888, 1.019], [0.0, 5.65, 5.095], [0.0, 7.062, 7.133], [1.998, 8.475, 7.133], [1.998, 9.888, 5.095], [3.995, 0.0, 1.019], [3.995, 1.412, 3.057], [5.993, 2.825, 3.057], [5.993, 4.238, 1.019], [3.995, 0.0, 5.095], [3.995, 1.412, 7.133], [5.993, 2.825, 7.133], [5.993, 4.238, 5.095], [3.995, 5.65, 1.019], [3.995, 7.062, 3.057], [5.993, 8.475, 3.057], [5.993, 9.888, 1.019], [3.995, 5.65, 5.095], [3.995, 7.062, 7.133], [5.993, 8.475, 7.133], [5.993, 9.888, 5.095]]}, "structure_after_relaxing": {"cell_A": [[7.99, 0.0, 0.0], [0.0, 11.3, 0.0], [0.0, 0.0, 8.151]], "symbols": ["Al", "As", "Al", "As", "Al", "Sb", "Al", "As", "Al", "As", "Al", "As", "Al", "Sb", "Al", "As", "Al", "As", "Al", "Sb", "Al", "P", "Al", "As", "Al", "As", "Al", "P", "Al", "P", "Al", "As"], "positions_A": [[-0.051, -0.12, 1.106], [0.016, 1.367, 3.064], [2.034, 2.806, 3.057], [2.069, 4.221, 1.04], [0.011, -0.11, 5.008], [0.009, 1.37, 7.128], [2.136, 2.866, 7.134], [2.048, 4.23, 5.075], [0.116, 5.651, 1.122], [0.005, 7.106, 3.077], [2.028, 8.497, 3.068], [2.04, 9.885, 1.038], [-0.003, 5.577, 5.006], [0.002, 7.088, 7.124], [2.129, 8.554, 7.121], [2.049, 9.878, 5.075], [4.032, 0.025, 0.996], [3.983, 1.353, 3.065], [5.967, 2.73, 3.151], [5.956, 4.227, 1.032], [3.983, 0.04, 5.121], [3.976, 1.36, 7.124], [5.844, 2.794, 7.023], [5.938, 4.24, 5.066], [3.912, 5.809, 0.985], [3.988, 7.088, 3.065], [5.956, 8.512, 3.015], [5.936, 9.881, 1.04], [3.992, 5.733, 5.116], [3.986, 7.102, 7.118], [5.856, 8.566, 7.18], [5.942, 9.873, 5.079]]}}, "second_layer": {"material": "Ge", "cell": "four atoms", "unstrained_a_by_Vegards_law_A": 5.65, "mean_strain_in_plane_percent": 0.0, "strain_along_growth_axis_percent": -0.0, "mean_tensile_stress_in_plane_GPa": -0.1, "mean_bond_lengths_A": {"Ge–Ge": 2.447}, "band_gap_eV": {"HSE06": 0.812, "HSE06 with spin–orbit coupling": 0.716}, "HSE06_valleys_above_conduction_edge_eV": {"L": [-0.0, -0.0, 0.0, 0.0], "Γ": [0.09], "Δ": [0.24, 0.24, 0.24], "X": [0.44, 0.44, 0.44]}, "r2SCAN_splitting_of_top_two_valence_bands_eV": 0.0, "structure_before_relaxing": {"cell_A": [[3.995, 0.0, 0.0], [0.0, 5.65, 0.0], [0.0, 0.0, 3.995]], "symbols": ["Ge", "Ge", "Ge", "Ge"], "positions_A": [[0.0, 0.0, 0.999], [0.0, 1.412, 2.996], [1.998, 2.825, 2.996], [1.998, 4.238, 0.999]]}, "structure_after_relaxing": {"cell_A": [[3.995, 0.0, 0.0], [0.0, 5.65, 0.0], [0.0, 0.0, 3.995]], "symbols": ["Ge", "Ge", "Ge", "Ge"], "positions_A": [[0.0, 0.0, 0.999], [0.0, 1.412, 2.996], [1.998, 2.825, 2.996], [1.998, 4.238, 0.999]]}}, "superlattice_before_relaxing": {"cell_A": [[7.99, 0.0, 0.0], [0.0, 11.3, 0.0], [0.0, 0.0, 32.283]], "symbols": ["Al", "As", "Al", "As", "Al", "Sb", "Al", "As", "Al", "As", "Al", "As", "Al", "Sb", "Al", "As", "Al", "As", "Al", "Sb", "Al", "P", "Al", "As", "Al", "As", "Al", "P", "Al", "P", "Al", "As", "Al", "As", "Al", "As", "Al", "Sb", "Al", "As", "Al", "As", "Al", "As", "Al", "Sb", "Al", "As", "Al", "As", "Al", "Sb", "Al", "P", "Al", "As", "Al", "As", "Al", "P", "Al", "P", "Al", "As", "Ge", "Ge", "Ge", "Ge", "Ge", "Ge", "Ge", "Ge", "Ge", "Ge", "Ge", "Ge", "Ge", "Ge", "Ge", "Ge", "Ge", "Ge", "Ge", "Ge", "Ge", "Ge", "Ge", "Ge", "Ge", "Ge", "Ge", "Ge", "Ge", "Ge", "Ge", "Ge", "Ge", "Ge", "Ge", "Ge", "Ge", "Ge", "Ge", "Ge", "Ge", "Ge", "Ge", "Ge", "Ge", "Ge", "Ge", "Ge", "Ge", "Ge", "Ge", "Ge", "Ge", "Ge", "Ge", "Ge", "Ge", "Ge", "Ge", "Ge", "Ge", "Ge", "Ge", "Ge"], "positions_A": [[7.939, 11.18, 1.106], [0.016, 1.367, 3.064], [2.034, 2.806, 3.057], [2.069, 4.221, 1.04], [0.011, 11.19, 5.008], [0.009, 1.37, 7.128], [2.136, 2.866, 7.134], [2.048, 4.23, 5.075], [0.116, 5.651, 1.122], [0.005, 7.106, 3.077], [2.028, 8.497, 3.068], [2.04, 9.885, 1.038], [7.988, 5.577, 5.006], [0.002, 7.088, 7.124], [2.129, 8.554, 7.121], [2.049, 9.878, 5.075], [4.032, 0.025, 0.996], [3.983, 1.353, 3.065], [5.967, 2.73, 3.151], [5.956, 4.227, 1.032], [3.983, 0.04, 5.121], [3.976, 1.36, 7.124], [5.844, 2.794, 7.023], [5.938, 4.24, 5.066], [3.912, 5.809, 0.985], [3.988, 7.088, 3.065], [5.956, 8.512, 3.015], [5.936, 9.881, 1.04], [3.992, 5.733, 5.116], [3.986, 7.102, 7.118], [5.856, 8.566, 7.18], [5.942, 9.873, 5.079], [7.939, 11.18, 9.258], [0.016, 1.367, 11.216], [2.034, 2.806, 11.209], [2.069, 4.221, 9.192], [0.011, 11.19, 13.159], [0.009, 1.37, 15.279], [2.136, 2.866, 15.286], [2.048, 4.23, 13.227], [0.116, 5.651, 9.273], [0.005, 7.106, 11.228], [2.028, 8.497, 11.219], [2.04, 9.885, 9.189], [7.988, 5.577, 13.157], [0.002, 7.088, 15.275], [2.129, 8.554, 15.272], [2.049, 9.878, 13.227], [4.032, 0.025, 9.148], [3.983, 1.353, 11.217], [5.967, 2.73, 11.302], [5.956, 4.227, 9.184], [3.983, 0.04, 13.273], [3.976, 1.36, 15.276], [5.844, 2.794, 15.175], [5.938, 4.24, 13.217], [3.912, 5.809, 9.136], [3.988, 7.088, 11.216], [5.956, 8.512, 11.166], [5.936, 9.881, 9.192], [3.992, 5.733, 13.268], [3.986, 7.102, 15.269], [5.856, 8.566, 15.332], [5.942, 9.873, 13.23], [7.99, 0.0, 17.302], [7.99, 1.412, 19.299], [1.998, 2.825, 19.299], [1.998, 4.238, 17.302], [7.99, 0.0, 21.297], [7.99, 1.412, 23.294], [1.998, 2.825, 23.294], [1.998, 4.238, 21.297], [7.99, 0.0, 25.292], [7.99, 1.412, 27.289], [1.998, 2.825, 27.289], [1.998, 4.238, 25.292], [7.99, 0.0, 29.287], [7.99, 1.412, 31.285], [1.998, 2.825, 31.285], [1.998, 4.238, 29.287], [7.99, 5.65, 17.302], [7.99, 7.062, 19.299], [1.998, 8.475, 19.299], [1.998, 9.888, 17.302], [7.99, 5.65, 21.297], [7.99, 7.062, 23.294], [1.998, 8.475, 23.294], [1.998, 9.888, 21.297], [7.99, 5.65, 25.292], [7.99, 7.062, 27.289], [1.998, 8.475, 27.289], [1.998, 9.888, 25.292], [7.99, 5.65, 29.287], [7.99, 7.062, 31.285], [1.998, 8.475, 31.285], [1.998, 9.888, 29.287], [3.995, 0.0, 17.302], [3.995, 1.412, 19.299], [5.993, 2.825, 19.299], [5.993, 4.238, 17.302], [3.995, 0.0, 21.297], [3.995, 1.412, 23.294], [5.993, 2.825, 23.294], [5.993, 4.238, 21.297], [3.995, 0.0, 25.292], [3.995, 1.412, 27.289], [5.993, 2.825, 27.289], [5.993, 4.238, 25.292], [3.995, 0.0, 29.287], [3.995, 1.412, 31.285], [5.993, 2.825, 31.285], [5.993, 4.238, 29.287], [3.995, 5.65, 17.302], [3.995, 7.062, 19.299], [5.993, 8.475, 19.299], [5.993, 9.888, 17.302], [3.995, 5.65, 21.297], [3.995, 7.062, 23.294], [5.993, 8.475, 23.294], [5.993, 9.888, 21.297], [3.995, 5.65, 25.292], [3.995, 7.062, 27.289], [5.993, 8.475, 27.289], [5.993, 9.888, 25.292], [3.995, 5.65, 29.287], [3.995, 7.062, 31.285], [5.993, 8.475, 31.285], [5.993, 9.888, 29.287]]}, "superlattice_after_relaxing": {"cell_A": [[7.99, 0.0, 0.0], [0.0, 11.3, 0.0], [0.0, 0.0, 32.283]], "symbols": ["Al", "As", "Al", "As", "Al", "Sb", "Al", "As", "Al", "As", "Al", "As", "Al", "Sb", "Al", "As", "Al", "As", "Al", "Sb", "Al", "P", "Al", "As", "Al", "As", "Al", "P", "Al", "P", "Al", "As", "Al", "As", "Al", "As", "Al", "Sb", "Al", "As", "Al", "As", "Al", "As", "Al", "Sb", "Al", "As", "Al", "As", "Al", "Sb", "Al", "P", "Al", "As", "Al", "As", "Al", "P", "Al", "P", "Al", "As", "Ge", "Ge", "Ge", "Ge", "Ge", "Ge", "Ge", "Ge", "Ge", "Ge", "Ge", "Ge", "Ge", "Ge", "Ge", "Ge", "Ge", "Ge", "Ge", "Ge", "Ge", "Ge", "Ge", "Ge", "Ge", "Ge", "Ge", "Ge", "Ge", "Ge", "Ge", "Ge", "Ge", "Ge", "Ge", "Ge", "Ge", "Ge", "Ge", "Ge", "Ge", "Ge", "Ge", "Ge", "Ge", "Ge", "Ge", "Ge", "Ge", "Ge", "Ge", "Ge", "Ge", "Ge", "Ge", "Ge", "Ge", "Ge", "Ge", "Ge", "Ge", "Ge", "Ge", "Ge"], "positions_A": [[7.938, 11.225, 1.026], [0.012, 1.282, 3.075], [2.014, 2.715, 3.072], [1.993, 4.16, 1.077], [0.009, 11.099, 5.007], [0.009, 1.292, 7.12], [2.136, 2.786, 7.123], [2.054, 4.152, 5.074], [0.112, 5.706, 1.032], [0.005, 7.016, 3.088], [2.013, 8.408, 3.068], [1.992, 9.841, 1.054], [7.988, 5.482, 5.004], [0.001, 7.003, 7.116], [2.127, 8.47, 7.113], [2.054, 9.8, 5.069], [4.046, -0.094, 1.044], [3.982, 1.275, 3.089], [5.977, 2.646, 3.147], [6.001, 4.184, 1.039], [3.985, -0.031, 5.14], [3.977, 1.285, 7.136], [5.844, 2.716, 7.023], [5.931, 4.16, 5.06], [3.888, 5.685, 1.051], [3.991, 7.01, 3.098], [5.976, 8.425, 3.025], [5.998, 9.82, 1.069], [3.992, 5.661, 5.141], [3.986, 7.022, 7.132], [5.856, 8.482, 7.165], [5.937, 9.796, 5.076], [7.938, 11.1, 9.249], [0.017, 1.277, 11.214], [2.031, 2.715, 11.168], [2.069, 4.142, 9.169], [0.008, 11.111, 13.169], [-0.003, 1.377, 15.253], [2.15, 2.842, 15.24], [2.044, 4.147, 13.155], [0.118, 5.571, 9.269], [0.007, 7.033, 11.219], [2.026, 8.428, 11.203], [2.037, 9.807, 9.173], [7.987, 5.484, 13.133], [-0.001, 7.01, 15.25], [2.154, 8.465, 15.269], [2.049, 9.794, 13.221], [4.031, -0.059, 9.145], [3.981, 1.267, 11.212], [5.968, 2.638, 11.307], [5.958, 4.143, 9.19], [3.99, -0.04, 13.272], [3.994, 1.351, 15.243], [5.836, 2.84, 15.283], [5.942, 4.149, 13.218], [3.913, 5.726, 9.14], [3.987, 7.018, 11.208], [5.959, 8.433, 11.119], [5.937, 9.804, 9.16], [3.993, 5.628, 13.235], [3.997, 6.982, 15.235], [5.837, 8.476, 15.234], [5.944, 9.795, 13.162], [7.99, -0.066, 17.412], [7.99, 1.499, 19.298], [2.007, 2.921, 19.295], [2.049, 4.266, 17.252], [7.991, 0.101, 21.306], [7.991, 1.499, 23.306], [1.998, 2.912, 23.307], [1.987, 4.323, 21.303], [7.992, 0.086, 25.301], [7.988, 1.509, 27.287], [1.999, 2.92, 27.321], [2.001, 4.326, 25.31], [7.999, 0.091, 29.271], [7.993, 1.391, 31.324], [1.998, 2.82, 31.28], [1.998, 4.331, 29.337], [7.99, 5.583, 17.418], [7.99, 7.153, 19.299], [2.006, 8.573, 19.299], [2.048, 9.914, 17.259], [7.99, 5.753, 21.308], [7.991, 7.155, 23.309], [1.998, 8.566, 23.302], [1.987, 9.973, 21.302], [7.99, 5.735, 25.297], [7.989, 7.137, 27.299], [1.999, 8.544, 27.297], [2.0, 9.972, 25.305], [7.987, 5.751, 29.314], [8.011, 7.133, 31.333], [1.998, 8.548, 31.231], [2.0, 9.991, 29.266], [3.993, 0.101, 17.306], [3.995, 1.517, 19.303], [5.983, 2.919, 19.306], [5.941, 4.267, 17.276], [3.994, 0.07, 21.28], [3.995, 1.494, 23.28], [5.992, 2.909, 23.293], [6.003, 4.323, 21.302], [3.994, 0.091, 25.292], [3.999, 1.507, 27.288], [5.992, 2.925, 27.275], [5.99, 4.327, 25.28], [3.99, 0.091, 29.28], [3.995, 1.391, 31.342], [5.994, 2.768, 31.144], [5.993, 4.329, 29.274], [3.996, 5.75, 17.309], [3.994, 7.172, 19.301], [5.982, 8.575, 19.293], [5.939, 9.915, 17.243], [3.995, 5.723, 21.281], [3.995, 7.15, 23.281], [5.993, 8.567, 23.312], [6.003, 9.973, 21.304], [3.997, 5.741, 25.287], [3.998, 7.135, 27.299], [5.992, 8.554, 27.333], [5.99, 9.973, 25.324], [3.999, 5.751, 29.322], [3.975, 7.131, 31.35], [5.994, 8.533, 31.329], [5.994, 9.985, 29.333]]}, "run_times": ["r²SCAN+rVV10 relaxation of a strained layer in VASP, 2 runs (4 to 32 atoms): 65 to 1,844 s each on 16 vCPUs (Intel Xeon).", "r²SCAN and HSE06 levels of a strained layer in VASP, 2 runs (4 to 32 atoms): 246 to 468 s each on 16 vCPUs (Intel Xeon).", "r²SCAN levels of a strained layer, without and with spin–orbit coupling, in VASP, 2 runs (4 to 32 atoms): 62 to 507 s each on 16 vCPUs (Intel Xeon).", "r²SCAN relaxation of the superlattice in VASP (128 atoms): 1,181 s on 60 vCPUs (Intel Xeon)."]}